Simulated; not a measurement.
{"formula": "SrRhF6", "space_group": "P-1", "property": "surface energy and band edges", "of": {"face": "(1 0 -1)", "termination": "F, with F at 0.33 Å, F at 1.07 Å and SrRh at 1.42 Å beneath it as cut"}, "method": {"name": "r²SCAN on a slab", "program": "dft", "known_error": "Magnets with a gap are untested, and on ten faces of other crystals ionisation energies were on average 0.8 eV too low in r²SCAN and 0.4 eV off in HSE06, and up to 1.7 and 1.1 too low."}, "notes": ["The slab was started in the crystal's magnetic order, and no other was tried at the face.", "The band edges are the crystal's own, and leave out the face's states in the gap.", "The moments are sizes, for each element's outermost atoms, however deep those lie. Each is within a sphere whose radius is about 0.4 of its atom's shortest bond, so a change in that bond at the face changes the value by that alone.", "The cut breaks 13.9 Sr–F (2.64 to 2.69 Å) bonds per nm², for the two new faces together.", "The slab's atoms weren't shaken in DFT, so any distortion that orders the orbitals at the face may have been missed. In our tests with a U on six faces whose ions have a choice of orbitals, shaking lowered two surface energies, by 12 and 23%.", "The slab is bare and stoichiometric. A learned potential (PET-OMat) chose its cut and starting positions, from which r²SCAN relaxed it, with its middle held. A reconstruction may have been missed.", "The remaining notes are on the crystal's structure and ground state.", "r²SCAN can choose the wrong magnetic order, or give one to a crystal that really has none."], "caution": "The crystal's structure or ground state is in some doubt; see the notes after the results.", "values": {"surface_energy_J_per_m2": 0.25, "ionisation_energy_eV": 8.08, "electron_affinity_eV": 7.58, "gap_at_face_eV": 0.19, "filled_surface_states_above_valence_top_eV": 0.31, "tensile_surface_stress_averaged_over_directions_N_per_m": 1.1, "outer_atoms_move_out_from_slab_middle_A": {"F": 0.03}, "moment_within_spheres_of_topmost_atoms_μB": {"Rh": 0.58}, "their_moment_within_spheres_in_the_crystal_μB": {"Rh": 0.58}}, "structure": {"cell": {"a": 4.606, "b": 4.765, "c": 4.798, "alpha": 97.97, "beta": 97.88, "gamma": 98.38}, "sites": [["Sr", "1a", 0, 0, 0], ["Rh", "1h", 0.5, 0.5, 0.5], ["F", "2i", 0.1606, 0.5636, 0.2594], ["F", "2i", 0.2593, 0.1648, 0.5657], ["F", "2i", 0.4377, 0.7481, 0.8381]], "relaxed_in": "r²SCAN", "starting_structure": "a calculated one from the Materials Project", "slab": {"atoms": 160, "thickness_A": 17.7, "surface_cell": {"a": 9.53, "b": 12.25, "gamma": 80.2}}}, "ground_state": {"method": "r²SCAN", "program": "dft", "energy_above_hull_meV_per_atom": 0, "magnetic_order": "ferromagnetic", "kind_of_order_is_decided_in_this_method": false}, "notes_on_the_results": {"notes": ["A calculation of the band edges in HSE06 failed.", "The remaining notes are on the crystal's structure and ground state.", "The crystal's relaxation began in space group R-3m with 8 atoms in the primitive cell, and didn't keep that symmetry.", "The magnetic order is undecided, since an order that lay near or below parallel spins in rougher runs has no final run on this structure.", "Without a U, the gap in r²SCAN of a compound with moments on an open d shell can be several times too narrow.", "The ground state leaves out spin–orbit coupling, which is strong on Rh, and can change or remove the moments, and with them the order and any gap."]}, "run_times": {"this_property": ["The learned potential PET-OMat, first guess at the structure, which DFT may not use (32 atoms): 19 s on 4 vCPUs (AMD EPYC).", "The learned potential PET-OMat, screening and relaxations of candidate slabs, 4 runs: from 2.8 min (at most 96 atoms, 1 face) to 12 min (at most 200 atoms, 10 faces) on 16 vCPUs, summing to 22 min.", "r²SCAN relaxation in a fixed cell, 6 runs (spin-polarised, cell with vacuum): from 2.3 min (96 atoms, 5 k-points, 8 steps) to 5.8 min (160 atoms, 6 k-points, 7 steps) on 16 vCPUs (AMD EPYC), summing to 27 min.", "r²SCAN single point, 12 runs (spin-polarised): from 35 s (32 atoms, 90 k-points) to 4.6 min (160 atoms, 12 k-points, cell with vacuum) on 16 vCPUs (AMD EPYC), summing to 22 min.", "r²SCAN single point with band energies, 4 runs (spin-polarised): from 11 s (8 atoms, 216 k-points, bands at 1 k-point) to 8.2 min (160 atoms, 12 k-points, bands at 14 k-points, cell with vacuum) on 16 vCPUs (AMD EPYC), summing to 23 min.", "r²SCAN single point with band energies (8 atoms, 75 k-points, bands at 1 k-point, spin-polarised): 9 s on 4 vCPUs (AMD EPYC).", "HSE06 single point with band energies (8 atoms, 75 k-points, bands at 7 k-points, spin-polarised): 50 s on 16 vCPUs (Intel Xeon).", "HSE06 single point, with its SCF unconverged, 4 runs (96 atoms, 4 k-points, spin-polarised, cell with vacuum): 26 to 34 min each on 32 vCPUs, summing to 2.0 h.", "HSE06 single point, out of memory, 2 runs (96 atoms, 4 k-points, spin-polarised, cell with vacuum): 14 to 80 s each on 32 vCPUs (AMD EPYC).", "Together these used 90 vCPU-hours.", "These runs were for 3 cuts of its faces together."]}}